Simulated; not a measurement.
{"guest": "Nb", "face": "Co(0001)", "about": "Nb in place of Co, from the face inwards. That bears on whether it gathers at the face of a growing film of Co, or is buried in it.", "method": "Plane-wave PAW DFT in VASP 6.6.1, with its usual datasets at 450 eV. rev-vdW-DF2 made the structures, from the proposals of the learned potential PET-MAD. RPBE, BEEF-vdW and r²SCAN+rVV10 are single points on those, with all lengths scaled to each one's own lattice. The face is an ideal one, in a small cell with no other defect, and energies are electronic unless they say otherwise. The slab is Co54, 10.0 Å thick with its lowest 18 atoms held, in a cell of 0.48 nm² by 23.5 Å. Its k-mesh is 3×3 for structures and 5×5 for energies, which are extrapolated from a Gaussian smearing of 0.2 eV, and have a dipole correction. The slab is a ferromagnet in every run, and rev-vdW-DF2's nonlocal term has its form for spin. Against rev-vdW-DF2's, lengths are +1.7% in RPBE, +1.2% in BEEF-vdW, -0.2% in r²SCAN+rVV10. The guest is counted from solid Nb, and the atom that it replaces from ferromagnetic solid Co.", "search": "One Co atom was replaced in each of 3 of its planes. At each site, PET-MAD relaxed 32 starts up to 1.5 Å off the site, and DFT the lowest one or two that stayed within 2.4 Å of it and left the other atoms on theirs. Any structure in which whole planes of the film had slid was set aside, even if lower, since these values are for the unfaulted film. The guest may be lower between the atoms, on top of the face, or where a neighbour has filled the site, none of which is sought here, and nor is any barrier.", "known_errors": ["Our check against measurements, mostly quoted ones, had only lone atoms in pure metals, with no halogen and only two on a lattice site. It added the interstitials' zero-point energies. For the deepest H's energy against the enthalpy of solution in the bulk, in 14 cases (H), rev-vdW-DF2 was off by a mean 0.11 eV (24% of their mean size), and by 21% in the changes between them, which met our mark. The first figure is 42% in RPBE, 52% in BEEF-vdW and 23% in r²SCAN+rVV10. For the face's state against the deepest, beside the enthalpy of segregation, in 15 cases (C, S, Si and H), rev-vdW-DF2 was off by a mean 0.29 eV (23% of their mean size), and by 56% in the changes between them, which missed our mark. The first figure is 25% in RPBE, 25% in BEEF-vdW and 30% in r²SCAN+rVV10. Those on a lattice site were off by 0.70 eV (50%) and 0.75 eV (79%), against measurements that we had marked beforehand as weak.", "In random samples, the differences between a case's states and tops moved by a mean 0.01 eV (1% of their mean size) and at most 0.10 eV, in 174 cases, with two more k-points each way in rev-vdW-DF2. Lone atoms' formation energies then moved by a mean 0.01 eV (1% of their mean size) and at most 0.14 eV, in 171 cases. The Bader charges' grid wasn't tested.", "Our DFT code, a second code with its own datasets, differed on the energies between states and tops by a mean 0.02 eV (1% of their mean size) and at most 0.14 eV, in 122 cases, and in r²SCAN+rVV10 by a mean 0.02 eV (1% of their mean size) and at most 0.15 eV, in 122 cases. It didn't repeat the formation energies.", "On lattice sites, a larger slab moved those differences in rev-vdW-DF2 by a mean 0.11 eV (13% of their mean size) and at most 0.53 eV, in 18 cases, and the formation energies by a mean 0.09 eV (5% of their mean size) and at most 0.59 eV, in 20 cases.", "Between the atoms, a larger slab moved those differences in rev-vdW-DF2 by a mean 0.08 eV (4% of their mean size) and at most 0.37 eV, in 9 cases, and the formation energies by a mean 0.05 eV (4% of their mean size) and at most 0.20 eV, in 9 cases.", "With three times the starts, on the same potential, 1 of 119 states and 1 of 15 tops were new or over 0.05 eV lower."], "sites": [{"site_under_the_outermost_atoms_Å": 0.0, "the_guest_lies": "in the site", "formation_energy_eV": {"rev-vdW-DF2": 0.01, "RPBE": 0.18, "BEEF-vdW": 0.23, "r²SCAN+rVV10": 0.55, "range": "0.54 eV, 223% of their mean size", "signs": "too near zero to tell"}, "energy_over_that_at_4.0_Å_eV": {"rev-vdW-DF2": -0.18, "RPBE": -0.07, "BEEF-vdW": -0.08, "r²SCAN+rVV10": -0.14, "range": "0.11 eV, 94% of their mean size", "signs": "agree"}, "in_rev-vdW-DF2": {"move_off_the_site_Å": 0.21, "height_over_the_clean_face's_outermost_atoms_Å": 0.21, "nearest_neighbours_Å": {"Co": [2.53, 2.53, 2.53, 2.53, 2.53, 2.53, 2.59, 2.59, 2.59]}, "bader_charge_e": 0.9, "largest_move_of_a_film_atom_Å": 0.05, "change_of_the_cell's_moment_μB": -5.0, "it_and_its_neighbours_Å": "Nb 0.00 0.00 0.21; Co 2.52 0.00 0.00; Co 1.26 -2.19 0.00; Co 1.26 2.19 0.00; Co -1.26 -2.19 0.00; Co -1.26 2.19 0.00; Co -2.53 0.00 0.00; Co 0.00 -1.43 -1.95; Co 1.24 0.72 -1.95; Co -1.24 0.72 -1.95"}}, {"site_under_the_outermost_atoms_Å": 1.9, "the_guest_lies": "in the site", "formation_energy_eV": {"rev-vdW-DF2": 0.12, "RPBE": 0.19, "BEEF-vdW": 0.25, "r²SCAN+rVV10": 0.64, "range": "0.52 eV, 173% of their mean size", "signs": "agree"}, "energy_over_that_at_4.0_Å_eV": {"rev-vdW-DF2": -0.06, "RPBE": -0.06, "BEEF-vdW": -0.07, "r²SCAN+rVV10": -0.05, "range": "0.02 eV, of values near zero", "signs": "agree"}, "in_rev-vdW-DF2": {"move_off_the_site_Å": 0.06, "height_over_the_clean_face's_outermost_atoms_Å": -1.89, "nearest_neighbours_Å": {"Co": [2.5, 2.5, 2.5, 2.52, 2.52, 2.52, 2.52, 2.52, 2.52, 2.57, 2.57, 2.57]}, "bader_charge_e": 1.06, "largest_move_of_a_film_atom_Å": 0.14, "change_of_the_cell's_moment_μB": -5.3, "it_and_its_neighbours_Å": "Nb 0.00 0.00 -1.89; Co 0.00 1.47 0.13; Co 1.27 -0.73 0.13; Co -1.27 -0.73 0.13; Co -2.52 -0.01 -1.92; Co -1.26 -2.18 -1.92; Co -1.25 2.18 -1.92; Co 1.26 -2.18 -1.92; Co 2.52 -0.01 -1.92; Co 1.25 2.18 -1.92; Co -1.26 -0.73 -4.00; Co 1.26 -0.73 -4.00; Co 0.00 1.46 -4.00"}}, {"site_under_the_outermost_atoms_Å": 4.0, "the_guest_lies": "in the site", "formation_energy_eV": {"rev-vdW-DF2": 0.19, "RPBE": 0.25, "BEEF-vdW": 0.32, "r²SCAN+rVV10": 0.7, "range": "0.51 eV, 140% of their mean size", "signs": "agree"}, "in_rev-vdW-DF2": {"move_off_the_site_Å": 0.02, "height_over_the_clean_face's_outermost_atoms_Å": -3.94, "nearest_neighbours_Å": {"Co": [2.51, 2.51, 2.51, 2.52, 2.52, 2.52, 2.52, 2.52, 2.52, 2.56, 2.56, 2.56]}, "bader_charge_e": 1.04, "largest_move_of_a_film_atom_Å": 0.11, "change_of_the_cell's_moment_μB": -5.1, "it_and_its_neighbours_Å": "Nb 0.00 0.00 -3.94; Co 0.00 -1.47 -5.98; Co 1.27 0.73 -5.98; Co -1.27 0.73 -5.98; Co 1.25 -2.18 -3.93; Co -1.25 -2.18 -3.93; Co 2.52 0.01 -3.93; Co -2.52 0.01 -3.93; Co -1.26 2.18 -3.93; Co 1.26 2.18 -3.93; Co 0.00 -1.46 -1.84; Co -1.27 0.73 -1.84; Co 1.27 0.73 -1.84"}}], "run_times": ["rev-vdW-DF2 single points on a crystal at several volumes in VASP, 2 runs (1 to 2 atoms): 382 to 432 s each on 16 vCPUs (AMD EPYC).", "RPBE single points on a crystal at several volumes in VASP, 2 runs (1 to 2 atoms): 25 to 76 s each on 16 vCPUs (AMD EPYC, Intel Xeon).", "BEEF-vdW single points on a crystal at several volumes in VASP, 2 runs (1 to 2 atoms): 380 to 399 s each on 16 vCPUs (AMD EPYC).", "r²SCAN+rVV10 single points on a crystal at several volumes in VASP, 2 runs (1 to 2 atoms): 96 to 214 s each on 16 vCPUs (AMD EPYC).", "a search with the learned potential PET-MAD, 4 runs (54 atoms): 38 to 50 s each on 16 vCPUs (AMD EPYC, Intel Xeon).", "rev-vdW-DF2 relaxation of a slab in VASP, with the learned potential PET-MAD choosing the steps, 5 runs (54 atoms): 1,494 to 2,929 s each on 16 vCPUs (AMD EPYC, Intel Xeon).", "rev-vdW-DF2 single point on a slab in VASP, with Bader's charges by critic2, 4 runs (54 atoms): 1,903 to 2,568 s each on 16 vCPUs (AMD EPYC, Intel Xeon).", "RPBE, BEEF-vdW and r²SCAN+rVV10 single points on a slab in VASP, 4 runs (54 atoms): 5,438 to 9,185 s each on 16 vCPUs (AMD EPYC)."]}